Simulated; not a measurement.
{"material": "Pnnm NiSb₂(010) on P6/mmm LaCu₂(0001)", "family": "joints between two conductors", "design": {"substrate": "LaCu2", "film": "NiSb2", "fit": 1}, "method": "One abrupt interface between two stoichiometric slabs in vacuum, at 0 K, with the film strained to the substrate. Indices are on the axes of each space group's standard setting. Each crystal was relaxed beforehand in r²SCAN+rVV10 in VASP. The learned potential PET-MAD ranked its faces and endings, and with D3 chose the arrangement, and but for magnetic metals and some other magnets set the film's thinning and inner displacements and each slab's far face, which DFT holds as they are. r²SCAN+rVV10 in our DFT code (PAW, 480 eV, dipole correction) relaxed up to 6 Å on each side of the interface, and the same atoms of each slab alone, for up to three pairs of endings. The values are those of the pair with the highest work of separation less the cost of its two cuts, which is the potential's less what the bare slabs gain in DFT.", "check_against_measurements": {"summary": "The works were compared with published values for 30 pairs. The 6 pairs of solid elements, whose values rest on estimated surface energies, were 0.27 J/m² off (root mean square), but the 24 of a metal on a carbide, nitride or boride, mostly measured as liquid drops and then raised by 28% (the median by which the solid metals' calculated surface energies exceed their liquids' measured surface tensions), were 1.3 J/m² too high on average, and their differences hardly beat predicting none (1.15 against 1.26 J/m²). The work functions of 41 faces, nearly all of elements, were 0.31 eV off, and 0.11 eV too low on average. Works between other compounds, and the distance, are unchecked. About a fifth of the library was added after this comparison: most of its magnets, ordered alloys and semimetals, every crystal of over 24 atoms, and those with Pr, Nd or a noble gas.", "properties": {"work of separation": {"bar": "missed, with an error in a change of 1.18 J/m², against a bar of 0.45 and 1.44 for predicting no change", "least_change_taken_as_resolved": "1.45 J/m²"}, "contact potential": {"bar": "missed, with an error in a change of 0.41 eV, against a bar of 0.30 and 0.82 for predicting no change", "least_change_taken_as_resolved": "0.45 eV"}}}, "warnings": ["Nothing tests how far the two crystals would react in time, or whether this interface could be grown. Other faces, endings or oxygen contents can give very different values."], "substrate": {"formula": "LaCu2", "space_group": "P6/mmm", "lattice_lengths_A": [4.283, 4.283, 3.848], "face": "(0001)", "cells_in_the_ending": 1, "outer_planes_before_relaxing": "La, Cu₂ at 1.9 Å", "on_the_relaxed_bare_face": "each element's outermost atom lies at a depth of 0.0 Å for La and 1.7 Å for Cu", "bare_work_function_eV": 2.75}, "film": {"formula": "NiSb2", "space_group": "Pnnm", "lattice_lengths_A": [5.172, 6.294, 3.848], "face": "(010)", "cells_in_the_ending": 1, "outer_planes_before_relaxing": "Sb, Ni at 0.9 Å, Sb at 1.8 Å", "on_the_relaxed_bare_face": "each element's outermost atom lies at a depth of 0.0 Å for Sb and 1.1 Å for Ni", "note": "The lattice lengths are the unstrained crystal's, and the bare levels the strained film's.", "bare_work_function_eV": 4.75}, "fit": "4 cells of NiSb₂(010) on 5 of LaCu₂(0001), with [001] along [1-100], in 79.4 Å² and 93 atoms; the film is strained by +3.5% and −3.6% in the plane and +0.1% along its normal", "values": {"work_of_separation_J_per_m2": 2.08, "shortest_distance_across_A": 2.93, "contact_potential_eV": 2.0}, "standard_errors": {}, "definitions": {"work_of_separation_J_per_m2": "The energy to part the interface into two relaxed slabs, with the film still strained.", "shortest_distance_across_A": "The shortest distance between an atom of the substrate and one of the film.", "contact_potential_eV": "The film's work function less the substrate's, on the bare faces that join."}, "search": ["the learned potential PET-MAD, with D3's dispersion, relaxed 32 placings of 2 pairs of endings, and has a work of separation of 2.20 J/m² for this one", "LaCu₂ ends, before relaxing and in one cell of its face, in La, Cu₂ at 1.9 Å", "NiSb₂ ends, before relaxing and in one cell of its face, in Sb, Ni at 0.9 Å, Sb at 1.8 Å"], "other_endings": ["in the same DFT with LaCu₂ ending in Cu₂, La at 1.9 Å, which ranks 0.09 J/m² behind: contact potential +0.41 eV and work of separation 1.99 J/m², with a bare work function of 4.34 eV for LaCu₂ and Sb–Cu nearest across (its joined cell's furthest atom, of Cu, moved 1.92 Å; less sure, for a rearranged joined cell and a slab that may have changed form)"], "bonding": "shortest distance across 2.93 Å (Ni–La, the film's atom first); contacts within 1.17 times their covalent radii and 0.7 Å of both atoms' shortest: Ni–La 5.0 per nm² at 2.93–3.46 Å, Sb–La 15.1 per nm² at 3.08–3.81 Å", "structure": {"cell_A": [[0.0, 7.419, 0.0], [-10.708, -3.709, 0.0], [0.0, 0.0, 35.84]], "symbols": "Cu Cu La Cu Cu La Cu Cu La Cu Cu La Cu Cu La Cu Cu La Cu Cu La Cu Cu La Cu Cu La Cu Cu La Cu Cu La Cu Cu La Cu Cu La Cu Cu La Cu Cu La Sb Ni Sb Sb Ni Sb Sb Ni Sb Sb Ni Sb Sb Ni Sb Sb Ni Sb Sb Ni Sb Sb Ni Sb Sb Ni Sb Sb Ni Sb Sb Ni Sb Sb Ni Sb Sb Ni Sb Sb Ni Sb Sb Ni Sb Sb Ni Sb", "substrate_atoms": 45, "positions_from_the_learned_potential_A": [[-8.56, 2.48, 6.63], [-6.42, 1.25, 6.63], [-8.56, 0.0, 8.39], [-8.57, 2.48, 10.31], [-6.42, 1.24, 10.31], [-8.56, 0.0, 12.13], [-8.56, 2.53, 14.24], [-6.43, 1.28, 14.06], [-8.61, -0.03, 15.61], [-4.28, 2.48, 6.63], [-2.14, 1.25, 6.63], [-4.28, 0.0, 8.39], [-4.28, 2.48, 10.31], [-2.14, 1.24, 10.31], [-4.28, -0.0, 12.19], [-4.3, 2.48, 14.1], [-2.14, 1.2, 14.09], [-4.41, -0.02, 15.83], [-6.42, -1.23, 6.63], [-4.28, 4.95, 6.63], [-6.42, 3.71, 8.39], [-6.43, -1.23, 10.31], [-4.28, 4.95, 10.31], [-6.45, 3.7, 12.27], [-6.43, -1.29, 14.04], [-4.29, 4.92, 14.1], [-6.17, 3.69, 16.34], [-10.7, -1.23, 6.63], [-8.56, -2.46, 6.63], [-10.7, -3.7, 8.39], [-0.0, 2.48, 10.31], [-8.57, -2.47, 10.31], [-10.69, 3.7, 12.26], [-0.0, 2.4, 14.0], [-8.57, -2.53, 14.18], [-0.1, -0.02, 16.33], [-2.14, 6.19, 6.63], [-10.7, 1.25, 6.63], [-2.14, 3.71, 8.39], [-2.14, 6.19, 10.31], [-10.71, 1.24, 10.31], [-2.15, 3.71, 12.15], [-2.14, 6.2, 14.1], [-10.7, 1.3, 14.02], [-2.03, 3.69, 15.73], [-0.32, 3.69, 29.21], [-1.6, 1.83, 28.08], [-3.26, 3.69, 27.58], [-0.38, 1.84, 25.97], [-4.22, 3.69, 25.13], [-2.7, 1.84, 24.27], [-0.02, 3.69, 22.88], [-1.56, 1.84, 22.0], [-3.09, 3.69, 21.13], [-0.46, 1.85, 19.67], [-4.22, 3.69, 18.87], [-2.85, 1.73, 17.99], [-5.68, -0.02, 29.21], [-6.95, -1.88, 28.08], [-8.61, -0.02, 27.58], [-5.73, -1.87, 25.97], [-9.58, -0.02, 25.13], [-8.05, -1.87, 24.27], [-5.4, -0.02, 22.89], [-6.9, -1.88, 21.98], [-8.44, -0.02, 21.14], [-5.82, -1.91, 19.58], [-9.62, -0.02, 18.93], [-8.32, -1.95, 17.98], [-0.32, -0.02, 29.21], [-1.6, 5.54, 28.08], [-3.26, -0.02, 27.58], [-0.38, 5.55, 25.97], [-4.22, -0.02, 25.13], [-2.7, 5.55, 24.27], [-0.05, 7.4, 22.9], [-1.56, 5.54, 22.0], [-3.11, -0.02, 21.2], [-0.46, 5.53, 19.68], [-4.3, -0.02, 19.0], [-2.86, 5.65, 17.99], [-5.68, 3.69, 29.21], [-6.95, 1.83, 28.08], [-8.61, 3.69, 27.58], [-5.73, 1.84, 25.97], [-9.58, 3.69, 25.13], [-8.05, 1.84, 24.27], [-5.36, 3.69, 22.87], [-6.9, 1.84, 21.98], [-8.44, 3.69, 21.23], [-5.83, 1.87, 19.58], [-9.66, 3.69, 19.08], [-8.32, 1.91, 17.97]], "relaxed_positions_A": [[-8.56, 2.48, 6.63], [-6.42, 1.25, 6.63], [-8.56, 0.0, 8.39], [-8.57, 2.48, 10.31], [-6.42, 1.24, 10.31], [-8.56, -0.0, 12.13], [-8.54, 2.52, 14.24], [-6.42, 1.28, 14.05], [-8.63, -0.03, 15.64], [-4.28, 2.48, 6.63], [-2.14, 1.25, 6.63], [-4.28, 0.0, 8.39], [-4.28, 2.48, 10.31], [-2.14, 1.24, 10.31], [-4.3, -0.02, 12.2], [-4.26, 2.48, 14.12], [-2.15, 1.2, 14.13], [-4.49, -0.02, 15.89], [-6.42, -1.23, 6.63], [-4.28, 4.95, 6.63], [-6.42, 3.71, 8.39], [-6.43, -1.23, 10.31], [-4.28, 4.95, 10.31], [-6.42, 3.71, 12.25], [-6.43, -1.3, 14.06], [-4.26, 4.91, 14.15], [-6.12, 3.69, 16.37], [-10.7, -1.23, 6.63], [-8.56, -2.46, 6.63], [-10.7, -3.7, 8.39], [-0.0, 2.48, 10.31], [-8.57, -2.47, 10.31], [-10.69, 3.7, 12.28], [-0.0, 2.4, 14.03], [-8.56, -2.55, 14.23], [-0.13, -0.01, 16.41], [-2.14, 6.19, 6.63], [-10.7, 1.25, 6.63], [-2.14, 3.71, 8.39], [-2.14, 6.19, 10.31], [-10.71, 1.24, 10.31], [-2.14, 3.72, 12.17], [-2.14, 6.21, 14.15], [-10.7, 1.3, 14.05], [-1.95, 3.69, 15.82], [-0.35, 3.69, 29.26], [-1.62, 1.84, 28.13], [-3.28, 3.69, 27.62], [-0.4, 1.84, 26.02], [-4.25, 3.7, 25.18], [-2.72, 1.84, 24.32], [-0.02, 3.7, 22.92], [-1.57, 1.85, 22.06], [-3.1, 3.7, 21.18], [-0.46, 1.85, 19.71], [-4.24, 3.69, 18.93], [-2.91, 1.74, 18.03], [-5.7, -0.02, 29.26], [-6.98, -1.87, 28.13], [-8.64, -0.02, 27.62], [-5.76, -1.87, 26.02], [-9.6, -0.01, 25.18], [-8.08, -1.87, 24.32], [-5.39, -0.01, 22.93], [-6.92, -1.87, 22.05], [-8.44, -0.01, 21.17], [-5.82, -1.89, 19.68], [-9.63, -0.02, 18.95], [-8.3, -1.95, 18.02], [-0.35, -0.02, 29.26], [-1.62, 5.55, 28.13], [-3.28, -0.02, 27.62], [-0.4, 5.55, 26.02], [-4.25, -0.01, 25.18], [-2.72, 5.55, 24.32], [-0.04, 7.41, 22.94], [-1.57, 5.54, 22.06], [-3.09, -0.01, 21.25], [-0.47, 5.52, 19.71], [-4.3, -0.02, 19.07], [-2.9, 5.64, 18.02], [-5.7, 3.69, 29.26], [-6.98, 1.84, 28.13], [-8.64, 3.69, 27.62], [-5.76, 1.84, 26.02], [-9.6, 3.7, 25.18], [-8.08, 1.84, 24.32], [-5.37, 3.7, 22.91], [-6.92, 1.85, 22.05], [-8.45, 3.7, 21.26], [-5.82, 1.85, 19.68], [-9.66, 3.69, 19.09], [-8.31, 1.91, 18.01]], "largest_force_eV_per_A": 0.031}, "run_times": ["structure search with the learned potential PET-MAD and D3 (93 atoms): 110 s on 16 vCPUs (AMD EPYC).", "r²SCAN+rVV10 relaxation of a slab in our DFT code, 2 runs (48 to 93 atoms): 61 to 248 s each on 16 vCPUs (AMD EPYC).", "r²SCAN+rVV10 single point of a slab in our DFT code, 2 runs (48 to 93 atoms): 122 to 522 s each on 16 vCPUs (AMD EPYC, Intel Xeon).", "r²SCAN+rVV10 relaxation of a slab in our DFT code, 3 runs (45 to 93 atoms): 123 to 1,895 s each on 16 vCPUs (AMD EPYC, Intel Xeon).", "r²SCAN+rVV10 single point of a slab in our DFT code, 3 runs (45 to 93 atoms): 323 to 3,870 s each on 16 vCPUs (AMD EPYC)."]}